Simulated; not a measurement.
{"material": "amorphous SiO₂/largely crystalline HfO₂ with an oxide layer of 50% Hg and 50% Lu", "family": "dipole layers between amorphous silica and largely crystalline hafnia", "design": {"dopant": "Lu", "codopant": "Hg", "share": 50}, "added_cations_1e14_per_cm2": {"Hg": 3.63, "Lu": 3.63}, "method": "Learned potentials made this structure. NEP89 quenched the two films, and PET-MAD relaxed them, and then, with every mass set to 25 u, melted the middle of the stack at 5000 K, held it at 3200 K for 4.5 ps, cooled it to 1400 K in 9 ps and then to 100 K, and relaxed it. r²SCAN at 500 eV (PAW, Γ point, dipole correction) then relaxed it for up to 12 steps, towards 0.12 eV/Å. Atoms tagged 0 stayed where the potentials put them, and those tagged 2 moved as one body. The undoped stacks' and crystalline oxides' values were calculated beforehand in the DFT code, with the same PAW files. A threshold shift is the vacuum step of a blank, which is the same stack with a layer of HfO₂, less this stack's.", "check_against_measurements": "This method missed its check: for six elements, differences between mean shifts were 0.32 V off, where 0.25 was allowed and predicting no change gives 0.44. That supports a large change's direction, and not its size. The other quantities are unchecked. No measured shift was compared for Hg. No measured shift was compared for Lu.", "limits": "There is no silicon channel, gate metal or fixed charge, and the layer was put at the interface by hand. The potentials have no explicit long-range electrostatics. PET-MAD's energies favour large dipoles more than r²SCAN's do, so it probably exaggerates differences between layers. The slab's free faces can set its gap. The melt's height is fixed by an assumed volume for each oxide, which the added thickness mostly repeats.", "note": "This is one small glass. Its step scatters from glass to glass by 0.6 to 1.2 V, depending on the layer, so only the mean of many is a prediction. A state's shares are as the DFT code divides it among the atoms, and another division would give other shares.", "zero_of_the_shifts": "The blank only adds HfO₂ to HfO₂, which should shift nothing, yet its vacuum step lies 0.26 ± 0.05 V from that of the stack with no layer, for an unknown cause. So the zero of these shifts is unsure by about that much, and those from the blank were mostly more negative than the measured ones.", "r2SCAN": {"vacuum_step_hafnia_less_silica_eV": -1.336, "slab_gap_eV": 1.679, "highest_filled_state_shares": {"O": 0.94, "Si": 0.04, "Hf": 0.01, "Lu": 0.0, "Hg": 0.02}, "lowest_empty_state_shares": {"O": 0.49, "Si": 0.01, "Hf": 0.04, "Lu": 0.01, "Hg": 0.45}, "threshold_shift_V": 0.165, "largest_force_left_eV_per_angstrom": 1.914, "dopants": {"Hg": {"effective_coordination_number": 2.58, "oxygen_bond_angstrom": 2.088, "share_of_its_oxygens_on_Si": 0.55, "share_of_its_oxygens_on_Hf": 0.64}, "Lu": {"effective_coordination_number": 5.54, "oxygen_bond_angstrom": 2.216, "share_of_its_oxygens_on_Si": 0.53, "share_of_its_oxygens_on_Hf": 0.68}}, "Si_O_Si_bridges": 40, "oxygens_on_one_Si": 16, "O_O_bonds": 0}, "structure_from_the_learned_potentials": {"cell_angstrom": [10.5, 10.5, 29.0], "elements": "O O O O O Si Si O O O O O O O Si O O Si O O O Si Si Si Si O O Si O O O Si O Si O O O O O O O Si O O O Si O Si O O Si Si O O Si O Si O O Si Si O O O Si O Si O O Si O Si Hf Hf Hf Hf Hf O O O O Hf O O Hf O Hf Hf Hf O O O O Hf O Hf O O O O O O O O O O O O O O O Hf Hf O Hf O Hf O O O Hf O Hf O O O O Hf O Hf O Hf Hf Hf O O O O O O O O O Hf O O O O Lu O O Lu Hg Hg Hg O Lu Hg Lu O O O", "tags": "111011110011111000011110100010110000011011011000010000010010110001100001212121212122212122111222111222212211211212212212111122111111212212212211111111111111111111", "positions_angstrom": [[1.165, 0.552, 13.863], [2.466, 10.304, 10.393], [2.563, 7.696, 10.43], [6.349, 4.383, 5.79], [6.972, 9.073, 9.117], [5.458, 0.487, 13.866], [2.106, 6.304, 11.118], [6.975, 0.367, 14.436], [3.03, 7.819, 6.142], [0.044, 4.913, 8.52], [9.919, 0.322, 9.985], [0.2, 9.118, 12.274], [4.798, 4.488, 13.643], [5.066, 4.634, 10.922], [2.523, 1.446, 10.541], [4.617, 9.996, 6.311], [5.6, 1.878, 5.796], [1.66, 4.864, 8.577], [2.139, 3.711, 7.544], [3.204, 2.001, 11.877], [5.943, 6.495, 12.324], [8.168, 3.432, 12.387], [2.479, 8.97, 9.466], [7.954, 4.515, 6.054], [6.346, 5.598, 10.907], [3.749, 8.804, 8.491], [10.024, 2.492, 7.476], [2.183, 3.877, 5.924], [6.837, 2.641, 12.767], [4.959, 3.397, 7.87], [9.291, 2.24, 12.014], [0.6, 9.558, 13.767], [3.728, 3.622, 5.494], [8.817, 10.15, 6.19], [9.662, 0.844, 5.459], [1.021, 2.878, 5.328], [1.15, 9.013, 8.489], [7.698, 4.731, 11.362], [6.52, 6.503, 9.539], [2.187, 6.271, 7.982], [4.39, 10.024, 14.666], [4.53, 6.034, 13.172], [5.723, 0.973, 8.269], [9.747, 8.303, 9.971], [3.365, 1.895, 9.227], [6.803, 7.678, 8.341], [1.872, 5.429, 5.515], [10.202, 9.527, 8.973], [5.679, 7.827, 7.172], [1.058, 2.149, 10.489], [5.149, 3.364, 6.242], [10.038, 2.383, 5.848], [9.385, 9.998, 7.692], [8.171, 4.303, 7.67], [5.798, 0.552, 6.687], [5.719, 2.269, 10.344], [9.48, 3.697, 8.418], [8.848, 3.365, 5.308], [2.149, 4.987, 10.123], [4.233, 8.568, 6.977], [10.004, 7.828, 11.52], [9.125, 2.928, 9.747], [7.244, 10.468, 6.307], [8.555, 5.945, 5.538], [9.135, 7.288, 6.257], [0.565, 6.565, 11.559], [4.94, 2.205, 8.975], [8.223, 7.359, 7.616], [0.26, 7.228, 6.435], [1.817, 6.752, 6.47], [8.934, 8.699, 5.456], [9.98, 1.824, 10.589], [0.988, 1.284, 23.256], [5.22, 4.719, 19.587], [3.583, 3.034, 22.171], [9.981, 8.27, 19.521], [8.831, 6.534, 22.148], [3.688, 3.41, 20.036], [2.466, 4.783, 21.875], [7.1, 7.185, 15.713], [7.711, 4.785, 21.863], [2.852, 3.011, 18.222], [4.954, 3.038, 23.644], [7.396, 10.028, 23.681], [6.248, 1.282, 23.267], [8.692, 4.24, 13.672], [3.584, 6.536, 22.168], [7.71, 6.284, 17.441], [8.829, 10.034, 22.147], [2.14, 3.032, 23.692], [9.612, 6.4, 15.173], [9.822, 9.446, 14.858], [6.076, 2.022, 16.621], [6.248, 4.784, 23.264], [10.198, 3.034, 23.623], [0.992, 4.781, 23.258], [0.72, 9.755, 18.946], [9.119, 4.946, 17.853], [6.372, 3.196, 19.291], [4.993, 1.29, 21.685], [4.993, 8.284, 21.684], [7.397, 6.534, 23.678], [2.138, 6.534, 23.684], [6.847, 4.8, 16.332], [7.712, 8.283, 21.86], [10.24, 1.287, 21.666], [8.412, 1.252, 18.218], [6.138, 9.821, 18.763], [10.241, 8.288, 21.668], [3.124, 6.074, 12.34], [3.058, 2.88, 16.189], [6.25, 8.281, 23.263], [0.058, 7.772, 15.977], [7.396, 3.035, 23.681], [0.992, 8.285, 23.255], [3.843, 6.502, 20.03], [3.581, 10.037, 22.167], [4.952, 10.037, 23.639], [4.734, 1.949, 14.134], [2.137, 10.035, 23.688], [2.602, 10.405, 18.465], [8.95, 6.511, 20.037], [6.354, 1.38, 18.401], [8.963, 9.964, 20.1], [10.199, 6.535, 23.622], [4.952, 6.536, 23.644], [1.78, 6.984, 16.663], [5.075, 8.36, 19.462], [4.044, 1.33, 18.335], [2.576, 6.322, 18.39], [0.962, 6.836, 19.453], [10.204, 4.908, 19.492], [8.829, 3.035, 22.148], [9.951, 1.144, 19.416], [2.465, 1.286, 21.873], [10.24, 4.782, 21.67], [1.36, 1.656, 18.63], [2.467, 8.288, 21.874], [4.991, 4.789, 21.685], [3.764, 8.135, 17.903], [10.196, 10.04, 23.621], [7.712, 1.283, 21.869], [3.62, 9.697, 20.054], [4.986, 2.94, 12.099], [1.465, 4.527, 18.538], [2.428, 10.169, 16.51], [5.348, 0.283, 12.273], [6.27, 6.536, 18.862], [3.366, 8.309, 15.646], [4.418, 6.943, 14.476], [4.068, 4.811, 17.836], [7.999, 6.197, 13.818], [9.459, 1.143, 15.284], [7.092, 9.079, 15.252], [6.218, 9.898, 10.729], [9.494, 3.061, 20.01], [5.063, 3.626, 15.692], [8.378, 3.273, 16.111], [2.844, 1.115, 15.006], [9.266, 7.874, 17.608], [1.525, 8.409, 14.478], [8.686, 7.432, 12.315]]}, "structure_after_r2SCAN": {"cell_angstrom": [10.5, 10.5, 29.0], "elements": "O O O O O Si Si O O O O O O O Si O O Si O O O Si Si Si Si O O Si O O O Si O Si O O O O O O O Si O O O Si O Si O O Si Si O O Si O Si O O Si Si O O O Si O Si O O Si O Si Hf Hf Hf Hf Hf O O O O Hf O O Hf O Hf Hf Hf O O O O Hf O Hf O O O O O O O O O O O O O O O Hf Hf O Hf O Hf O O O Hf O Hf O O O O Hf O Hf O Hf Hf Hf O O O O O O O O O Hf O O O O Lu O O Lu Hg Hg Hg O Lu Hg Lu O O O", "tags": "111011110011111000011110100010110000011011011000010000010010110001100001212121212122212122111222111222212211211212212212111122111111212212212211111111111111111111", "positions_angstrom": [[0.949, 0.563, 13.901], [2.537, 10.334, 10.363], [2.528, 7.726, 10.423], [6.349, 4.383, 5.79], [7.0, 9.085, 9.067], [5.699, 0.546, 13.726], [2.083, 6.326, 11.088], [7.225, 0.463, 14.226], [3.03, 7.819, 6.142], [0.044, 4.913, 8.52], [9.973, 0.327, 9.963], [0.191, 9.185, 12.135], [4.712, 4.394, 13.441], [5.155, 4.568, 10.82], [2.572, 1.427, 10.727], [4.617, 9.996, 6.311], [5.6, 1.878, 5.796], [1.66, 4.864, 8.577], [2.139, 3.711, 7.544], [3.155, 1.811, 12.195], [5.967, 6.444, 12.244], [8.258, 3.408, 12.356], [2.48, 8.985, 9.449], [7.954, 4.515, 6.054], [6.413, 5.561, 10.858], [3.749, 8.804, 8.491], [10.024, 2.492, 7.476], [2.183, 3.877, 5.924], [6.853, 2.834, 12.816], [4.959, 3.397, 7.87], [9.255, 2.138, 11.983], [0.576, 9.495, 13.646], [3.728, 3.622, 5.494], [8.817, 10.15, 6.19], [9.662, 0.844, 5.459], [1.021, 2.878, 5.328], [1.15, 9.013, 8.489], [7.814, 4.778, 11.412], [6.567, 6.495, 9.521], [2.187, 6.271, 7.982], [4.611, 10.0, 14.339], [4.557, 5.966, 13.044], [5.723, 0.973, 8.269], [9.702, 8.29, 9.929], [3.604, 2.102, 9.66], [6.803, 7.678, 8.341], [1.872, 5.429, 5.515], [10.202, 9.527, 8.973], [5.679, 7.827, 7.172], [1.115, 2.127, 10.614], [5.149, 3.364, 6.242], [10.038, 2.383, 5.848], [9.385, 9.998, 7.692], [8.171, 4.303, 7.67], [5.798, 0.552, 6.687], [6.104, 2.341, 10.271], [9.48, 3.697, 8.418], [8.848, 3.365, 5.308], [2.138, 4.988, 10.128], [4.233, 8.568, 6.977], [9.978, 7.836, 11.471], [9.215, 2.952, 9.778], [7.244, 10.468, 6.307], [8.555, 5.945, 5.538], [9.135, 7.288, 6.257], [0.548, 6.584, 11.554], [5.119, 2.274, 9.026], [8.223, 7.359, 7.616], [0.26, 7.228, 6.435], [1.817, 6.752, 6.47], [8.934, 8.699, 5.456], [10.027, 1.803, 10.594], [1.324, 1.205, 22.862], [5.523, 4.655, 19.227], [3.919, 2.955, 21.777], [10.309, 8.186, 19.166], [9.167, 6.455, 21.753], [4.0, 3.338, 19.644], [2.802, 4.703, 21.481], [7.329, 7.323, 15.559], [8.047, 4.706, 21.469], [3.092, 2.957, 17.877], [5.29, 2.959, 23.25], [7.732, 9.949, 23.287], [6.584, 1.203, 22.873], [8.896, 4.101, 13.669], [3.92, 6.456, 21.774], [7.995, 6.236, 17.117], [9.165, 9.954, 21.752], [2.476, 2.952, 23.298], [9.736, 6.112, 15.03], [9.912, 9.167, 14.744], [6.533, 2.165, 16.34], [6.584, 4.704, 22.87], [10.534, 2.954, 23.228], [1.328, 4.702, 22.863], [1.088, 9.628, 18.568], [9.293, 4.73, 17.503], [6.691, 3.102, 18.997], [5.329, 1.211, 21.291], [5.33, 8.205, 21.29], [7.733, 6.455, 23.284], [2.475, 6.455, 23.29], [7.042, 4.93, 15.806], [8.049, 8.204, 21.466], [10.576, 1.208, 21.272], [9.121, 1.229, 17.468], [6.494, 9.762, 18.353], [10.577, 8.209, 21.274], [3.133, 6.127, 12.289], [3.179, 2.804, 15.877], [6.586, 8.202, 22.868], [0.262, 7.524, 15.641], [7.732, 2.956, 23.286], [1.328, 8.206, 22.861], [4.157, 6.444, 19.615], [3.917, 9.958, 21.773], [5.288, 9.958, 23.245], [4.956, 1.965, 14.078], [2.474, 9.955, 23.294], [2.941, 10.249, 18.064], [9.244, 6.428, 19.632], [6.355, 1.344, 18.08], [9.303, 9.943, 19.662], [10.535, 6.456, 23.228], [5.288, 6.456, 23.25], [2.072, 6.903, 16.303], [5.39, 8.308, 19.094], [4.409, 1.27, 17.918], [2.857, 6.244, 18.012], [1.251, 6.728, 19.069], [10.459, 4.822, 19.098], [9.166, 2.956, 21.754], [10.41, 1.062, 19.118], [2.801, 1.207, 21.478], [10.577, 4.703, 21.276], [1.742, 1.53, 18.386], [2.804, 8.208, 21.48], [5.327, 4.709, 21.29], [3.978, 8.21, 17.56], [10.532, 9.96, 23.227], [8.048, 1.204, 21.475], [4.003, 9.681, 19.682], [5.076, 2.845, 11.963], [1.722, 4.447, 18.135], [2.621, 10.256, 16.112], [5.546, 0.563, 12.105], [6.546, 6.47, 18.507], [3.553, 8.344, 15.317], [4.577, 6.784, 14.406], [4.359, 4.711, 17.454], [8.013, 6.101, 13.776], [10.155, 0.838, 15.823], [7.377, 9.201, 15.086], [6.362, 10.026, 10.638], [9.816, 2.935, 19.597], [5.216, 3.726, 15.468], [8.513, 3.224, 15.695], [2.983, 1.19, 14.524], [9.581, 7.729, 17.298], [1.677, 8.442, 14.18], [8.71, 7.464, 12.352]]}, "run_times": ["melt and quench of 2 cells with the learned potential PET-MAD, 64 runs (162 atoms): 2,402 to 5,779 s each on 4 vCPUs (AMD EPYC, Intel Xeon).", "r²SCAN relaxation, 122 runs (162 atoms): 155 to 1,559 s each on 16 vCPUs (AMD EPYC, Intel Xeon).", "HSE06 single point, 3 runs (162 atoms): 502 to 911 s each on 16 vCPUs (AMD EPYC, Intel Xeon)."]}